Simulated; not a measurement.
{"formula": "Sr4Al6CrO16", "space_group": "I-4m2", "property": "Seebeck coefficient against doping and temperature", "of": {"carriers": "electrons"}, "method": {"name": "Boltzmann equation at a constant relaxation time, on r²SCAN's bands with spin–orbit coupling", "program": "The DFT code and BoltzTraP2 26.3.1", "known_error": "In our only tests with gaps over 1 eV in r²SCAN, on three oxides and TiCoSb, whose gaps reach 2.2 eV, it fell short of all 14 measured coefficients, typically by a third."}, "notes": ["BoltzTraP2 interpolated the bands from 26 k-points that symmetry leaves distinct, and misses further points near the edges by about 1 meV.", "Each mass is that of one parabolic band with as many electrons and the same conductivity or Seebeck coefficient.", "The values without an axis are for grains of all orientations side by side.", "While one sign of carrier conducts, the coefficient depends on how the relaxation time changes with energy, and not on its length. The second set of values has scattering in proportion to the density of states, which in doped crystals missed measurements by more, nearly always falling short, and sometimes had the wrong sign.", "The highest power factor is sought among the dopings of 10¹⁷ to 10²¹ per cm³ that give the coefficient the carriers' own sign, and leave the Fermi level within 0.5 eV of the gap.", "Doping only moves the Fermi level in the static crystal's bands, which is crude at 10²¹ per cm³. Phonon drag and polarons are left out, and whether the crystal can be so doped or so heated isn't calculated.", "The remaining notes are on the crystal's structure and ground state.", "In a chromate or an alkali metal's vanadate, the gap in r²SCAN can be too wide, as four were by 15 to 23% in our tests."], "caution": "Some of these results are doubtful; see the notes after them.", "values": {"net_doping_per_cm3": [1e+18, 1e+19, 1e+20, 1e+21], "seebeck_coefficient_microvolt_per_K": {"300 K": [-688, -490, -293, -100], "600 K": [-727, -528, -329, -121], "900 K": [-741, -542, -343, -134]}, "seebeck_coefficient_with_scattering_by_density_of_states_microvolt_per_K": {"300 K": [-632, -434, -239, -72], "600 K": [-710, -512, -314, -117], "900 K": [-736, -538, -339, -134]}, "seebeck_coefficient_by_axis_microvolt_per_K": {"a": {"300 K": [-692, -494, -297, -104], "600 K": [-730, -531, -332, -124], "900 K": [-743, -544, -345, -136]}, "c": {"300 K": [-682, -483, -286, -91], "600 K": [-721, -523, -324, -115], "900 K": [-736, -538, -338, -129]}}, "conductivity_over_relaxation_time_1e18_per_ohm_m_s": {"300 K": [0.0027, 0.027, 0.26, 1.8], "600 K": [0.0014, 0.014, 0.13, 1.0], "900 K": [0.00085, 0.0085, 0.084, 0.68]}, "conductivity_over_relaxation_time_by_axis_1e18_per_ohm_m_s": {"a": {"300 K": [0.0025, 0.025, 0.24, 1.8], "600 K": [0.0013, 0.013, 0.13, 1.0], "900 K": [0.00084, 0.0084, 0.082, 0.68]}, "c": {"300 K": [0.003, 0.03, 0.28, 2.0], "600 K": [0.0014, 0.014, 0.14, 1.1], "900 K": [0.00088, 0.0088, 0.086, 0.69]}}, "fermi_level_above_the_conduction_band_bottom_eV": {"300 K": [-0.15, -0.1, -0.03, 0.04], "600 K": [-0.37, -0.25, -0.13, 0.0], "900 K": [-0.59, -0.41, -0.23, -0.04]}, "conductivity_mass_in_electron_masses": {"300 K": [11, 11, 11, 15], "600 K": [21, 21, 21, 27], "900 K": [33, 33, 34, 41]}, "seebeck_mass_in_electron_masses": {"300 K": [4.5, 4.5, 4.5, 3.6], "600 K": [3.0, 3.0, 3.0, 2.3], "900 K": [2.3, 2.3, 2.2, 1.7]}, "highest_power_factor_over_relaxation_time_1e10_W_per_m_K2_s": {"300 K": 2.9, "600 K": 2.1, "900 K": 1.5}, "doping_at_that_power_factor_per_cm3": {"300 K": 3e+20, "600 K": 4e+20, "900 K": 5e+20}, "seebeck_coefficient_at_that_power_factor_microvolt_per_K": {"300 K": -193, "600 K": -204, "900 K": -206}, "gap_of_these_bands_eV": 2.81}, "structure": {"cell": {"a": 9.402, "c": 9.552}, "sites": [["Sr", "8g", 0.2435, 0.2435, 0], ["Al", "2a", 0, 0, 0], ["Al", "2b", 0, 0, 0.5], ["Al", "8i", 0.2485, 0, 0.2532], ["Cr", "2c", 0, 0.5, 0.25], ["O", "8h", 0.3388, 0.8388, 0.25], ["O", "8i", 0.1553, 0, 0.0966], ["O", "8i", 0.1635, 0, 0.4145], ["O", "8i", 0.3572, 0, 0.8507]], "relaxed_in": "r²SCAN", "starting_structure": "a calculated one from the Materials Project"}, "ground_state": {"method": "r²SCAN", "program": "dft", "energy_above_hull_meV_per_atom": 8, "magnetic_order": "none"}, "notes_on_the_results": {"notes": ["The electrons are so heavy that they may hop rather than move in bands, which the calculation assumes.", "The bands have a gap of 2.81 eV, against a gap of 2.81 eV without spin–orbit coupling.", "Within 0.3 eV of their bottom, the conduction bands have minima at Γ (one valley) and at Γ (one valley, 0.21 eV higher).", "The remaining notes are on the crystal's structure and ground state.", "The crystal lies 8 meV per atom above another structure of this formula, in space group Pna2_1."]}, "run_times": {"this_property": ["r²SCAN+SOC single point with band energies, 2 runs (27 atoms, 3×3×3 k-mesh): 25 s (bands at 18 k-points) and 46 s (bands at 32 k-points) on 16 vCPUs (AMD EPYC).", "BoltzTraP2, band interpolation and Boltzmann transport (27 atoms, 36 bands, 26 irreducible k-points): 8 s on 4 vCPUs (AMD EPYC).", "BoltzTraP2, band interpolation and search for valleys (27 atoms, 36 bands, 26 irreducible k-points): 2 s on 4 vCPUs (AMD EPYC).", "Together these used 20 vCPU-minutes."]}}